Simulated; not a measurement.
{"formula": "C26H48N2O4", "space_group": "P-1", "property": "band gap", "method": {"name": "HSE06, without phonons or spin–orbit coupling, but for the values that name the coupling", "program": "dft", "known_error": "In our tests on crystals of molecules or rare-gas atoms, HSE06's gap was 2 to 4.6 eV narrower than our G₀W₀'s and 3.8 narrower than one measured band gap, though 0.3 above one edge of absorption."}, "notes": ["Coordinates of k are in the reciprocal axes of the conventional cell."], "values": {"band_gap_eV": 4.77, "gap_type": "indirect, but nearly direct", "valence_top_at": "zone-boundary point k = (0.5, 0, −0.5)", "conduction_bottom_at": "zone-boundary point k = (0, 0.5, −0.5)", "least_direct_gap_eV": 4.79, "least_direct_gap_at": "zone-boundary point k = (0, 0, 0.5)", "band_gap_with_spin_orbit_eV": 4.77}, "structure": {"cell": {"a": 5.388, "b": 6.745, "c": 17.845, "alpha": 92.46, "beta": 90.58, "gamma": 104.77}, "sites": [["C", "2i", 0.0339, 0.1729, 0.364], ["C", "2i", 0.0501, 0.3996, 0.3798], ["C", "2i", 0.1092, 0.0288, 0.125], ["C", "2i", 0.186, 0.9353, 0.6893], ["C", "2i", 0.2021, 0.1623, 0.7043], ["C", "2i", 0.2757, 0.5056, 0.4315], ["C", "2i", 0.3014, 0.7341, 0.4458], ["C", "2i", 0.3301, 0.3829, 0.1827], ["C", "2i", 0.3216, 0.5911, 0.9763], ["C", "2i", 0.3319, 0.1593, 0.1705], ["C", "2i", 0.4225, 0.2713, 0.7575], ["C", "2i", 0.4341, 0.4976, 0.7719], ["C", "2i", 0.4567, 0.2978, 0.9859], ["H", "2i", 0.0321, 0.2473, 0.9149], ["H", "2i", 0.0145, 0.0943, 0.4171], ["H", "2i", 0.0206, 0.1795, 0.7277], ["H", "2i", 0.0652, 0.4779, 0.3268], ["H", "2i", 0.1295, 0.5843, 0.5953], ["H", "2i", 0.1283, 0.7613, 0.4711], ["H", "2i", 0.1557, 0.3934, 0.2118], ["H", "2i", 0.1672, 0.8582, 0.7426], ["H", "2i", 0.2165, 0.1574, 0.3408], ["H", "2i", 0.179, 0.6654, 0.9561], ["H", "2i", 0.2217, 0.2391, 0.6509], ["H", "2i", 0.2566, 0.4292, 0.4848], ["H", "2i", 0.2597, 0.5118, 0.8007], ["H", "2i", 0.3198, 0.4525, 0.1289], ["H", "2i", 0.3301, 0.8148, 0.3935], ["H", "2i", 0.3337, 0.0868, 0.2242], ["H", "2i", 0.3675, 0.9187, 0.6656], ["H", "2i", 0.3949, 0.7432, 0.2659], ["H", "2i", 0.4053, 0.1948, 0.8109], ["H", "2i", 0.4529, 0.4826, 0.4071], ["H", "2i", 0.4178, 0.134, 0.9731], ["H", "2i", 0.4299, 0.5695, 0.7181], ["H", "2i", 0.4636, 0.8047, 0.4837], ["H", "2i", 0.5089, 0.1438, 0.1437], ["O", "2i", 0.067, 0.9093, 0.9006], ["O", "2i", 0.1237, 0.8362, 0.1156], ["N", "2i", 0.28, 0.3892, 0.9625]], "relaxed_in": "r²SCAN+rVV10", "starting_structure": "a measured one from the Crystallography Open Database"}, "ground_state": {"method": "r²SCAN+rVV10", "program": "dft", "energy_above_hull_meV_per_atom": 82, "band_gap_eV": 3.44, "magnetic_order": "none"}, "notes_on_the_results": {"notes": ["Spin–orbit coupling doesn't change the gap in r²SCAN on this structure, and so is taken not to change HSE06's.", "The remaining notes are on the crystal's structure and ground state.", "Its volume ends 9% smaller than in the measured structure from which it began. The calculation leaves out thermal and zero-point expansion."]}, "run_times": {"this_property": ["HSE06 single point with band energies (80 atoms, 12 k-points, bands at 7 k-points): 34 s on 32 vCPUs (Intel Xeon).", "r²SCAN single point, 2 runs (80 atoms): 20 s (18 k-points) and 33 s (70 k-points) on 16 vCPUs (Intel Xeon).", "r²SCAN single point with band energies, 2 runs (80 atoms, 18 k-points): 32 s (bands at 44 k-points) and 39 s (bands at 67 k-points) on 16 vCPUs (Intel Xeon).", "r²SCAN+SOC single point with band energies (80 atoms, 18 k-points, with a search for the band edges over many further k-points): 37 s on 16 vCPUs (Intel Xeon).", "Together these used 61 vCPU-minutes.", "Of these, the runs added for a study of the band edges with spin–orbit coupling (methods run: r²SCAN, r²SCAN+SOC) used 43 vCPU-minutes.", "A calculation may also rest on runs that weren't added for it."]}}